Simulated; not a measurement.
{"formula": "ScInF4", "space_group": "C2/c", "property": "relaxed structure and formation energy", "method": {"name": "r²SCAN", "program": "dft", "known_error": "On oxides and halides in our tests, it missed measured formation enthalpies by 0.07 eV per atom and volumes by 1% on average. Its competing phases and elements may have used any of our builds. Put on one zero, their energies agreed within 0.13 meV per atom in nine of ten, but about one magnetic run in fifty ended in another state."}, "notes": ["A learned potential took the relaxation's first steps, and DFT finished it. No distortion of lower symmetry was looked for, except any that an order of spins or orbitals brings, so the crystal may be unstable against one.", "The hull is built from a list of measured and predicted phases of these elements, in the same method. Most of those were relaxed by a learned potential and then loosely by DFT, which in a few left the potential's cell as it was.", "In our tests the cohesive energies of 22 transition metals missed by 0.4 eV per atom on average, and a compound carries its elements' errors in proportion.", "A label such as F1 counts that element's sites, in the structure's order.", "The formation energy is relative to hcp Sc (ferromagnetic in r²SCAN, unlike the real metal; the moments lower that metal by about 40 meV per Sc atom), tetragonal In and F₂ molecules.", "Our list of phases has no other structure of this formula, so none was compared.", "The gap of a halide in r²SCAN is typically 25 to 35% too narrow, by our tests."], "structure": {"cell": {"a": 13.426, "b": 5.235, "c": 5.733, "beta": 106.05}, "sites": [["Sc", "4c", 0.25, 0.25, 0], ["In", "4e", 0, 0.2521, 0.25], ["F", "8f", 0.1078, 0.1024, 0.9403], ["F", "8f", 0.2084, 0.4564, 0.6865]], "relaxed_in": "r²SCAN", "before_relaxation": {"source": "a calculated one from the Alexandria database", "space_group": "C2/c", "cell": {"a": 13.667, "b": 5.354, "c": 5.851, "beta": 105.04}, "sites": [["Sc", "4c", 0.25, 0.25, 0], ["In", "4e", 0, 0.2467, 0.25], ["F", "8f", 0.1087, 0.1107, 0.9367], ["F", "8f", 0.2094, 0.4758, 0.7047]]}}, "values": {"formation_energy_eV_per_atom": -3.446, "energy_above_hull_meV_per_atom": 16, "cohesive_energy_eV_per_atom": 5.1, "band_gap_eV": 2.98, "gap_is_direct": true, "least_direct_gap_eV": 2.98, "density_g_per_cm3": 4.04, "volume_Å3_per_atom": 16.14, "magnetic_order": "none", "dimensions_of_bonding": 3, "is_polar": false, "nearest_neighbours_Å": {"Sc–F": 2.0, "In–F": 2.42}, "neighbours": {"Sc": "6 F (2 at 2.00 and 4 at 2.04 Å) [ScF₆ octahedron]", "In": "4 F (2 at 2.42 and 2 at 2.70 Å) [InF₄, all to one side, with angles of 73, 80, 81 and 146°]", "F1": "1 Sc at 2.00 Å and 2 In at 2.42 and 2.70 Å", "F2": "2 Sc at 2.04 Å (145° apart)"}, "shortest_distances_of_other_pairs_Å": {"In–In": 3.87, "Sc–Sc": 3.88, "Sc–In": 4.0}, "lowest_mixture_of_other_formulas": [{"formula": "ScF3", "space_group": "Pm-3m", "share_of_atoms": 0.667, "formation_energy_eV_per_atom": -4.256, "structure_is_from": "the Materials Project"}, {"formula": "InF2", "space_group": "C2/c", "share_of_atoms": 0.25, "formation_energy_eV_per_atom": -2.498, "structure_is_from": "Alexandria"}, {"formula": "In", "share_of_atoms": 0.083}], "energy_above_that_mixture_meV_per_atom": 16}, "notes_on_the_results": {"notes": ["Through its 6 F, Sc shares corners with 4 Sc (Sc–F–Sc 145°) and 4 In. Through its 4 F, In shares edges with 2 In, and corners with 4 Sc.", "No moments survive from a start with parallel spins.", "The band gap is direct, at Γ."]}, "run_times": {"relaxation_and_ground_state": ["The learned potential PET-MAD, first guess at the structure, which DFT may not use (12 atoms): 13 s on 4 vCPUs (AMD EPYC).", "r²SCAN single point, 2 runs (12 atoms): 12 s (48 k-points, spin-polarised) and 17 s (243 k-points) on 4 vCPUs (AMD EPYC).", "r²SCAN relaxation (12 atoms, 48 k-points, 5 steps): 19 s on 4 vCPUs (AMD EPYC).", "r²SCAN single point with band energies (12 atoms, 48 k-points, bands at 124 k-points): 7 s on 16 vCPUs (AMD EPYC).", "r²SCAN single point with band energies (12 atoms, 48 k-points, bands at 21 k-points): 9 s on 4 vCPUs (AMD EPYC).", "Together these used 6.5 vCPU-minutes."]}}